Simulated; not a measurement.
{"material": "amorphous Mg₀.₆Al₀.₄O₁.₂ on 3C-SiC", "family": "amorphous insulators on silicon, germanium and other cubic channels", "design": {"channel": "3C-SiC", "host": "Mg", "guest": "Al", "share": 0.4, "nitrogen": 0}, "what": "one periodic stack of amorphous Mg₀.₆Al₀.₄O₁.₂ and 3C-SiC(001), with two interfaces", "formula": "Al18Mg27C60O74Si70", "method": "A stack is periodic, with two abrupt interfaces on 3C-SiC(001), and has no native oxide, interlayer, hydrogen or fixed charge. Both of the channel's faces end in Si. The insulator has just enough extra anions to take the electrons of the faces' cut bonds. The insulator was melted and quenched between the faces by the learned potential PET-MAD, with every mass set to 25 u, under restraints that keep the channel whole, its back bonds free of anions, the anions apart and the film unpolarised. Then r²SCAN relaxed it for up to about eight steps at one k-point, with the channel's inner planes held, and lined up the two sides by the potentials at their atoms. The insulator's edges are medians over 6 cells of the glass alone, which PET-MAD quenched and r²SCAN relaxed. They are from PBE0 with 1/ε∞ of exact exchange, in one snapshot of PET-MAD's zero-point and 300 K vibrations. The channel's edges are HSE06's at r²SCAN's lattice, with the valence edge raised as spin–orbit coupling raises r²SCAN's. The code is our DFT code, but for the channel's lattice and spin–orbit shift and the glass's ε∞, which are VASP's.", "check_against_measurements": {"summary": "This method failed its check, against internal photoemission from one group on 12 channels and photoemission from seven groups on silicon. Between channels, a change in the insulator's conduction edge over the channel's valence edge was 0.68 eV off (root mean square), where 0.5 was allowed and predicting no change gives 0.70. A change of insulator was 0.69 eV off for electrons, against 0.64, and 0.87 for holes, against 0.92. Without silica, both were about twice as far off as predicting no change. Against internal photoemission, the conduction edges of insulators other than silica lay 0.5 eV too low on silicon, on average, and 0.5 eV too high on germanium. Barriers for holes were 0.7 eV too high on average, and Al₂O₃'s and HfO₂'s on silicon 0.9 to 2.3 eV too high. Nine of the alloy channels weren't compared, SiGe among them. The channel's gap, which the barrier for electrons subtracts, is unchecked, as are the density, the permittivity and the bonds.", "properties": {}}, "caveats": ["The potential feels no long-range field, and it sets where the ions near the interface end up, and so the interface's dipole. Melting eight pairs again in r²SCAN moved their mean barriers by up to 0.7 eV, and the standard errors leave that out.", "A stack has a gap if r²SCAN gives it over 0.3 eV at its one k-point. The others are averaged in, and the mean is unsound if they are the majority.", "By our own rule, a cell is partly crystallised if its cations' strongest Bragg peak is over half a perfect crystal's. Glassy ones have 0.15 to 0.4 of it, and some lie between.", "The hybrid's gaps of these glasses can miss those of real films by about 2 eV either way. Silica's is 9.9 eV against a measured 8.9 (Afanas'ev and Stesmans, 2000)."], "this_stack": {"electron_barrier_ev": 2.327, "hole_barrier_ev": 1.851, "r2scan_gap_at_one_k_point_ev": 2.444}, "mean_of_all_stacks": {"electron_barrier_ev": 2.461, "hole_barrier_ev": 1.717, "percent_with_a_gap": 100.0}, "partly_crystallised": false, "strongest_bragg_peak_of_the_cations": 0.22, "mean_atom_of_the_channel_faces": {"bonds_to_insulator_anions": 2.05, "bonds_to_insulator_cations": 0.0, "bonds_along_the_face": 0.0, "share_with_under_four_bonds": 0.0}, "largest_force_left_ev_angstrom": 0.116, "quench_ps": 14.4, "structure_from_learned_potential": {"lattice_angstrom": [[8.708, 4.354, 0.0], [-4.354, 8.708, 0.0], [0.0, 0.0, 30.258]], "sites_fractional": [["Si", 0.0092, 0.0007, 0.4262], ["Si", 0.2849, 0.0972, 0.4243], ["Si", 0.2085, 0.4013, 0.4267], ["Si", 0.5039, 0.5213, 0.445], ["Si", 0.3679, 0.8016, 0.4317], ["Si", 0.7247, 0.897, 0.4309], ["Si", 0.5653, 0.1996, 0.4402], ["Si", 0.9263, 0.2995, 0.4308], ["Si", 0.8077, 0.5972, 0.4283], ["Si", 0.0892, 0.6969, 0.426], ["C", 0.2472, 0.2508, 0.392], ["C", 0.3414, 0.9473, 0.3929], ["C", 0.4506, 0.6557, 0.4006], ["C", 0.5486, 0.3547, 0.4023], ["C", 0.6472, 0.0511, 0.4021], ["C", 0.7543, 0.7477, 0.3937], ["C", 0.8578, 0.4444, 0.3958], ["C", 0.956, 0.1509, 0.3937], ["C", 0.0492, 0.8493, 0.3921], ["C", 0.1506, 0.5495, 0.3934], ["Si", 0.1001, 0.2008, 0.3567], ["Si", 0.1976, 0.8984, 0.3567], ["Si", 0.3043, 0.6011, 0.3599], ["Si", 0.405, 0.3027, 0.3604], ["Si", 0.4998, 0.9988, 0.3607], ["Si", 0.5983, 0.7008, 0.3606], ["Si", 0.6983, 0.3976, 0.3623], ["Si", 0.7975, 0.1022, 0.3608], ["Si", 0.8992, 0.7996, 0.3573], ["Si", 0.001, 0.4984, 0.358], ["C", 0.15, 0.05, 0.3238], ["C", 0.45, 0.15, 0.3238], ["C", 0.35, 0.45, 0.3238], ["C", 0.65, 0.55, 0.3238], ["C", 0.55, 0.85, 0.3238], ["C", 0.85, 0.95, 0.3238], ["C", 0.75, 0.25, 0.3238], ["C", 0.05, 0.35, 0.3238], ["C", 0.95, 0.65, 0.3238], ["C", 0.25, 0.75, 0.3238], ["Si", 0.0, 0.0, 0.2878], ["Si", 0.3, 0.1, 0.2878], ["Si", 0.2, 0.4, 0.2878], ["Si", 0.5, 0.5, 0.2878], ["Si", 0.4, 0.8, 0.2878], ["Si", 0.7, 0.9, 0.2878], ["Si", 0.6, 0.2, 0.2878], ["Si", 0.9, 0.3, 0.2878], ["Si", 0.8, 0.6, 0.2878], ["Si", 0.1, 0.7, 0.2878], ["C", 0.25, 0.25, 0.2518], ["C", 0.35, 0.95, 0.2518], ["C", 0.45, 0.65, 0.2518], ["C", 0.55, 0.35, 0.2518], ["C", 0.65, 0.05, 0.2518], ["C", 0.75, 0.75, 0.2518], ["C", 0.85, 0.45, 0.2518], ["C", 0.95, 0.15, 0.2518], ["C", 0.05, 0.85, 0.2518], ["C", 0.15, 0.55, 0.2518], ["Si", 0.1, 0.2, 0.2158], ["Si", 0.2, 0.9, 0.2158], ["Si", 0.3, 0.6, 0.2158], ["Si", 0.4, 0.3, 0.2158], ["Si", 0.5, 1.0, 0.2158], ["Si", 0.6, 0.7, 0.2158], ["Si", 0.7, 0.4, 0.2158], ["Si", 0.8, 0.1, 0.2158], ["Si", 0.9, 0.8, 0.2158], ["Si", 1.0, 0.5, 0.2158], ["C", 0.15, 0.05, 0.1799], ["C", 0.45, 0.15, 0.1799], ["C", 0.35, 0.45, 0.1799], ["C", 0.65, 0.55, 0.1799], ["C", 0.55, 0.85, 0.1799], ["C", 0.85, 0.95, 0.1799], ["C", 0.75, 0.25, 0.1799], ["C", 0.05, 0.35, 0.1799], ["C", 0.95, 0.65, 0.1799], ["C", 0.25, 0.75, 0.1799], ["Si", 0.0, 0.0, 0.1439], ["Si", 0.3, 0.1, 0.1439], ["Si", 0.2, 0.4, 0.1439], ["Si", 0.5, 0.5, 0.1439], ["Si", 0.4, 0.8, 0.1439], ["Si", 0.7, 0.9, 0.1439], ["Si", 0.6, 0.2, 0.1439], ["Si", 0.9, 0.3, 0.1439], ["Si", 0.8, 0.6, 0.1439], ["Si", 0.1, 0.7, 0.1439], ["C", 0.25, 0.25, 0.1079], ["C", 0.35, 0.95, 0.1079], ["C", 0.45, 0.65, 0.1079], ["C", 0.55, 0.35, 0.1079], ["C", 0.65, 0.05, 0.1079], ["C", 0.75, 0.75, 0.1079], ["C", 0.85, 0.45, 0.1079], ["C", 0.95, 0.15, 0.1079], ["C", 0.05, 0.85, 0.1079], ["C", 0.15, 0.55, 0.1079], ["Si", 0.0964, 0.2025, 0.0717], ["Si", 0.2035, 0.9022, 0.0712], ["Si", 0.3008, 0.6014, 0.0724], ["Si", 0.3984, 0.2988, 0.0724], ["Si", 0.494, 0.9998, 0.0709], ["Si", 0.6007, 0.6986, 0.0716], ["Si", 0.7053, 0.3976, 0.0713], ["Si", 0.8003, 0.0991, 0.0728], ["Si", 0.8995, 0.8011, 0.0731], ["Si", 0.9948, 0.4999, 0.0708], ["C", 0.1492, 0.0529, 0.0366], ["C", 0.4421, 0.1495, 0.0337], ["C", 0.3495, 0.451, 0.0376], ["C", 0.6596, 0.5476, 0.0343], ["C", 0.543, 0.8484, 0.0346], ["C", 0.849, 0.9487, 0.0368], ["C", 0.7502, 0.2436, 0.0357], ["C", 0.0393, 0.3511, 0.0326], ["C", 0.9486, 0.6557, 0.0362], ["C", 0.2537, 0.7511, 0.0332], ["Si", 0.005, 0.9881, 0.0024], ["Si", 0.2801, 0.1288, 0.9971], ["Si", 0.1943, 0.4146, 0.0021], ["Si", 0.5068, 0.4817, 0.0037], ["Si", 0.4084, 0.7709, 0.9954], ["Si", 0.6929, 0.9132, 0.0029], ["Si", 0.5978, 0.1975, 0.0012], ["Si", 0.8939, 0.2674, 0.994], ["Si", 0.8016, 0.628, 0.9975], ["Si", 0.0985, 0.7, 0.001], ["O", 0.8749, 0.95, 0.4539], ["Mg", 0.3169, 0.498, 0.5248], ["O", 0.9093, 0.9941, 0.5427], ["Al", 0.3114, 0.0212, 0.7346], ["O", 0.3082, 0.4463, 0.7651], ["O", 0.6559, 0.5521, 0.8926], ["Mg", 0.2361, 0.3694, 0.6047], ["Al", 0.7975, 0.7553, 0.6744], ["O", 0.6456, 0.0529, 0.9751], ["Mg", 0.7759, 0.1358, 0.5243], ["Mg", 0.7627, 0.2163, 0.6123], ["O", 0.7297, 0.7729, 0.9744], ["Al", 0.7945, 0.4569, 0.9133], ["Al", 0.2381, 0.5877, 0.6651], ["O", 0.0474, 0.8437, 0.9741], ["O", 0.1599, 0.8929, 0.8754], ["O", 0.0796, 0.8434, 0.7846], ["Al", 0.4171, 0.1255, 0.8324], ["Mg", 0.5273, 0.4365, 0.6207], ["Mg", 0.2109, 0.6271, 0.7768], ["O", 0.1505, 0.0444, 0.4559], ["O", 0.3635, 0.4568, 0.6602], ["O", 0.8756, 0.8721, 0.7128], ["Al", 0.8234, 0.0435, 0.6996], ["O", 0.6739, 0.8429, 0.8828], ["Mg", 0.9882, 0.5087, 0.6892], ["O", 0.4247, 0.8344, 0.5578], ["O", 0.4801, 0.6032, 0.4952], ["O", 0.6445, 0.7944, 0.6444], ["Mg", 0.9589, 0.8431, 0.8736], ["O", 0.141, 0.6409, 0.712], ["Mg", 0.2859, 0.942, 0.5173], ["O", 0.9599, 0.1212, 0.9733], ["Al", 0.961, 0.2835, 0.7583], ["O", 0.4156, 0.0046, 0.873], ["O", 0.2203, 0.7475, 0.4551], ["O", 0.0726, 0.2439, 0.8032], ["O", 0.4277, 0.8723, 0.4757], ["O", 0.3629, 0.2971, 0.8338], ["O", 0.2437, 0.2808, 0.9745], ["O", 0.8526, 0.1383, 0.7492], ["O", 0.3384, 0.442, 0.4581], ["O", 0.5478, 0.3416, 0.9756], ["O", 0.3197, 0.7291, 0.6413], ["Mg", 0.0811, 0.8337, 0.7199], ["Mg", 0.4648, 0.8327, 0.67], ["Al", 0.2827, 0.7699, 0.5871], ["O", 0.1959, 0.1896, 0.6236], ["Mg", 0.4088, 0.3647, 0.7168], ["O", 0.8948, 0.6845, 0.8373], ["Mg", 0.0515, 0.5608, 0.5707], ["O", 0.9488, 0.6557, 0.4545], ["Al", 0.6807, 0.974, 0.8437], ["O", 0.4683, 0.6183, 0.9749], ["O", 0.5994, 0.2711, 0.6465], ["O", 0.4116, 0.872, 0.7278], ["O", 0.6847, 0.5364, 0.459], ["O", 0.4069, 0.8244, 0.9441], ["O", 0.6458, 0.0507, 0.7011], ["O", 0.181, 0.9229, 0.5857], ["Al", 0.7611, 0.689, 0.5914], ["Mg", 0.8797, 0.8869, 0.7852], ["O", 0.1048, 0.515, 0.6327], ["O", 0.8674, 0.0129, 0.8458], ["Mg", 0.5038, 0.7825, 0.7782], ["O", 0.0732, 0.354, 0.4551], ["O", 0.8978, 0.0918, 0.6481], ["O", 0.8666, 0.5699, 0.953], ["O", 0.4331, 0.3696, 0.5653], ["Al", 0.291, 0.0621, 0.6009], ["O", 0.879, 0.6306, 0.5457], ["Mg", 0.6941, 0.6821, 0.8412], ["O", 0.673, 0.5346, 0.5939], ["Mg", 0.0844, 0.1658, 0.6738], ["O", 0.6811, 0.8705, 0.795], ["O", 0.8806, 0.4364, 0.7775], ["O", 0.2648, 0.0369, 0.9548], ["Mg", 0.9757, 0.9494, 0.6012], ["O", 0.818, 0.3167, 0.9498], ["O", 0.6774, 0.7998, 0.5539], ["Al", 0.9478, 0.5137, 0.8274], ["O", 0.8068, 0.593, 0.6974], ["O", 0.5953, 0.6027, 0.7905], ["O", 0.4376, 0.0113, 0.6339], ["O", 0.674, 0.8251, 0.4753], ["O", 0.5845, 0.3523, 0.7497], ["Mg", 0.4872, 0.4376, 0.8021], ["O", 0.8467, 0.3005, 0.5597], ["Al", 0.5385, 0.7716, 0.514], ["Mg", 0.8487, 0.8198, 0.516], ["O", 0.5962, 0.1234, 0.8204], ["O", 0.8923, 0.393, 0.8681], ["O", 0.3935, 0.1669, 0.7115], ["Mg", 0.6458, 0.1649, 0.7591], ["O", 0.1254, 0.5118, 0.8231], ["Mg", 0.0127, 0.2817, 0.5232], ["O", 0.152, 0.5584, 0.975], ["O", 0.8974, 0.7678, 0.6243], ["O", 0.3336, 0.7485, 0.8092], ["O", 0.1487, 0.3961, 0.5463], ["O", 0.6034, 0.2314, 0.4926], ["Mg", 0.7143, 0.5068, 0.7483], ["O", 0.3033, 0.0378, 0.7936], ["O", 0.3481, 0.1071, 0.5468], ["O", 0.2161, 0.6544, 0.5513], ["O", 0.1574, 0.0075, 0.7048], ["O", 0.8619, 0.2422, 0.4752], ["O", 0.4109, 0.1434, 0.4547], ["Al", 0.518, 0.1331, 0.6709], ["Mg", 0.9402, 0.2013, 0.8522], ["Al", 0.2133, 0.3611, 0.8081], ["O", 0.6291, 0.114, 0.5697], ["Al", 0.2232, 0.8847, 0.8191], ["O", 0.0301, 0.3233, 0.7073], ["Mg", 0.5807, 0.9294, 0.5921], ["Al", 0.3045, 0.9362, 0.9104], ["Mg", 0.5867, 0.7183, 0.9233], ["Mg", 0.7548, 0.4669, 0.539], ["Al", 0.495, 0.2113, 0.5436]]}, "structure_after_r2scan": {"lattice_angstrom": [[8.708, 4.354, 0.0], [-4.354, 8.708, 0.0], [0.0, 0.0, 30.258]], "sites_fractional": [["Si", 0.0108, 0.0019, 0.4266], ["Si", 0.2869, 0.0987, 0.4251], ["Si", 0.2113, 0.403, 0.4271], ["Si", 0.5053, 0.5238, 0.4453], ["Si", 0.3688, 0.8025, 0.4327], ["Si", 0.7259, 0.8984, 0.4318], ["Si", 0.5678, 0.2006, 0.4406], ["Si", 0.928, 0.3012, 0.4312], ["Si", 0.8087, 0.5979, 0.4283], ["Si", 0.0906, 0.6975, 0.4264], ["C", 0.2484, 0.2519, 0.3924], ["C", 0.3421, 0.9481, 0.3935], ["C", 0.4513, 0.6573, 0.4008], ["C", 0.5497, 0.3549, 0.4025], ["C", 0.6483, 0.0516, 0.4024], ["C", 0.7549, 0.7492, 0.3942], ["C", 0.8591, 0.4451, 0.3959], ["C", 0.9572, 0.152, 0.394], ["C", 0.0501, 0.85, 0.3924], ["C", 0.1517, 0.5501, 0.3935], ["Si", 0.1012, 0.2016, 0.3571], ["Si", 0.1987, 0.8988, 0.3572], ["Si", 0.3051, 0.602, 0.3602], ["Si", 0.4059, 0.3025, 0.3607], ["Si", 0.5003, 0.9991, 0.3612], ["Si", 0.599, 0.7015, 0.361], ["Si", 0.6988, 0.3977, 0.3626], ["Si", 0.7984, 0.1023, 0.3612], ["Si", 0.8997, 0.8001, 0.3577], ["Si", 0.0022, 0.4985, 0.3582], ["C", 0.15, 0.05, 0.3238], ["C", 0.45, 0.15, 0.3238], ["C", 0.35, 0.45, 0.3238], ["C", 0.65, 0.55, 0.3238], ["C", 0.55, 0.85, 0.3238], ["C", 0.85, 0.95, 0.3238], ["C", 0.75, 0.25, 0.3238], ["C", 0.05, 0.35, 0.3238], ["C", 0.95, 0.65, 0.3238], ["C", 0.25, 0.75, 0.3238], ["Si", 0.0, 0.0, 0.2878], ["Si", 0.3, 0.1, 0.2878], ["Si", 0.2, 0.4, 0.2878], ["Si", 0.5, 0.5, 0.2878], ["Si", 0.4, 0.8, 0.2878], ["Si", 0.7, 0.9, 0.2878], ["Si", 0.6, 0.2, 0.2878], ["Si", 0.9, 0.3, 0.2878], ["Si", 0.8, 0.6, 0.2878], ["Si", 0.1, 0.7, 0.2878], ["C", 0.25, 0.25, 0.2518], ["C", 0.35, 0.95, 0.2518], ["C", 0.45, 0.65, 0.2518], ["C", 0.55, 0.35, 0.2518], ["C", 0.65, 0.05, 0.2518], ["C", 0.75, 0.75, 0.2518], ["C", 0.85, 0.45, 0.2518], ["C", 0.95, 0.15, 0.2518], ["C", 0.05, 0.85, 0.2518], ["C", 0.15, 0.55, 0.2518], ["Si", 0.1, 0.2, 0.2158], ["Si", 0.2, 0.9, 0.2158], ["Si", 0.3, 0.6, 0.2158], ["Si", 0.4, 0.3, 0.2158], ["Si", 0.5, 1.0, 0.2158], ["Si", 0.6, 0.7, 0.2158], ["Si", 0.7, 0.4, 0.2158], ["Si", 0.8, 0.1, 0.2158], ["Si", 0.9, 0.8, 0.2158], ["Si", 1.0, 0.5, 0.2158], ["C", 0.15, 0.05, 0.1799], ["C", 0.45, 0.15, 0.1799], ["C", 0.35, 0.45, 0.1799], ["C", 0.65, 0.55, 0.1799], ["C", 0.55, 0.85, 0.1799], ["C", 0.85, 0.95, 0.1799], ["C", 0.75, 0.25, 0.1799], ["C", 0.05, 0.35, 0.1799], ["C", 0.95, 0.65, 0.1799], ["C", 0.25, 0.75, 0.1799], ["Si", 0.0, 0.0, 0.1439], ["Si", 0.3, 0.1, 0.1439], ["Si", 0.2, 0.4, 0.1439], ["Si", 0.5, 0.5, 0.1439], ["Si", 0.4, 0.8, 0.1439], ["Si", 0.7, 0.9, 0.1439], ["Si", 0.6, 0.2, 0.1439], ["Si", 0.9, 0.3, 0.1439], ["Si", 0.8, 0.6, 0.1439], ["Si", 0.1, 0.7, 0.1439], ["C", 0.25, 0.25, 0.1079], ["C", 0.35, 0.95, 0.1079], ["C", 0.45, 0.65, 0.1079], ["C", 0.55, 0.35, 0.1079], ["C", 0.65, 0.05, 0.1079], ["C", 0.75, 0.75, 0.1079], ["C", 0.85, 0.45, 0.1079], ["C", 0.95, 0.15, 0.1079], ["C", 0.05, 0.85, 0.1079], ["C", 0.15, 0.55, 0.1079], ["Si", 0.0961, 0.2023, 0.0717], ["Si", 0.2037, 0.9017, 0.0712], ["Si", 0.3012, 0.6012, 0.0721], ["Si", 0.3985, 0.2984, 0.0723], ["Si", 0.4947, 0.9991, 0.0709], ["Si", 0.6011, 0.6982, 0.0715], ["Si", 0.7052, 0.3976, 0.0712], ["Si", 0.8004, 0.0987, 0.0727], ["Si", 0.8996, 0.8008, 0.073], ["Si", 0.995, 0.4997, 0.0708], ["C", 0.1486, 0.0524, 0.0378], ["C", 0.4424, 0.1487, 0.0343], ["C", 0.3494, 0.4502, 0.0379], ["C", 0.6592, 0.5475, 0.0347], ["C", 0.5444, 0.8478, 0.0352], ["C", 0.8492, 0.9482, 0.0371], ["C", 0.75, 0.2435, 0.0364], ["C", 0.0392, 0.3506, 0.0332], ["C", 0.9488, 0.6551, 0.0368], ["C", 0.255, 0.7509, 0.0335], ["Si", 0.0055, 0.9878, 0.0028], ["Si", 0.2801, 0.1267, 0.9986], ["Si", 0.1943, 0.4129, 0.0026], ["Si", 0.5063, 0.4815, 0.0041], ["Si", 0.411, 0.7713, 0.9959], ["Si", 0.6939, 0.9115, 0.0032], ["Si", 0.5983, 0.197, 0.0016], ["Si", 0.8938, 0.2674, 0.995], ["Si", 0.8024, 0.6268, 0.9978], ["Si", 0.0988, 0.6994, 0.0015], ["O", 0.8763, 0.953, 0.4545], ["Mg", 0.3245, 0.5029, 0.526], ["O", 0.9166, 0.9887, 0.5442], ["Al", 0.3401, 0.0248, 0.7369], ["O", 0.3327, 0.4411, 0.767], ["O", 0.6636, 0.5443, 0.8926], ["Mg", 0.2527, 0.3745, 0.6061], ["Al", 0.8243, 0.7566, 0.6755], ["O", 0.6465, 0.0522, 0.9764], ["Mg", 0.7901, 0.1363, 0.5251], ["Mg", 0.7814, 0.2231, 0.6133], ["O", 0.7295, 0.7711, 0.9746], ["Al", 0.8045, 0.4539, 0.9137], ["Al", 0.2597, 0.5932, 0.668], ["O", 0.0476, 0.8429, 0.9759], ["O", 0.1894, 0.8942, 0.8754], ["O", 0.0858, 0.8594, 0.7919], ["Al", 0.4419, 0.1338, 0.8363], ["Mg", 0.543, 0.4399, 0.6221], ["Mg", 0.24, 0.6179, 0.7786], ["O", 0.1516, 0.0467, 0.4564], ["O", 0.3872, 0.4655, 0.6636], ["O", 0.903, 0.8792, 0.7118], ["Al", 0.8472, 0.0481, 0.6985], ["O", 0.6587, 0.8353, 0.878], ["Mg", 0.0123, 0.5084, 0.6928], ["O", 0.4373, 0.8407, 0.5594], ["O", 0.4838, 0.6047, 0.4961], ["O", 0.6701, 0.7949, 0.6452], ["Mg", 0.001, 0.8361, 0.861], ["O", 0.1649, 0.6444, 0.7159], ["Mg", 0.2973, 0.9486, 0.5199], ["O", 0.961, 0.122, 0.9745], ["Al", 0.9834, 0.2806, 0.7617], ["O", 0.4329, 0.0342, 0.8814], ["O", 0.2213, 0.7462, 0.4557], ["O", 0.0945, 0.2401, 0.8069], ["O", 0.429, 0.8708, 0.477], ["O", 0.3874, 0.3039, 0.8372], ["O", 0.243, 0.2777, 0.9756], ["O", 0.8776, 0.1318, 0.7514], ["O", 0.3408, 0.4437, 0.4588], ["O", 0.5473, 0.3409, 0.9769], ["O", 0.3384, 0.7348, 0.6434], ["Mg", 0.1026, 0.8363, 0.7257], ["Mg", 0.4895, 0.8341, 0.6709], ["Al", 0.2974, 0.7762, 0.5896], ["O", 0.2285, 0.1968, 0.6288], ["Mg", 0.4383, 0.3674, 0.7184], ["O", 0.9133, 0.6663, 0.8448], ["Mg", 0.0635, 0.5686, 0.5747], ["O", 0.9496, 0.6562, 0.4548], ["Al", 0.7, 0.971, 0.8436], ["O", 0.4671, 0.6173, 0.9753], ["O", 0.6182, 0.2758, 0.6478], ["O", 0.4401, 0.8775, 0.7288], ["O", 0.6849, 0.5387, 0.4587], ["O", 0.4173, 0.8273, 0.9452], ["O", 0.6714, 0.0556, 0.7006], ["O", 0.1974, 0.9308, 0.5889], ["Al", 0.7747, 0.6914, 0.5934], ["Mg", 0.898, 0.9388, 0.7817], ["O", 0.1257, 0.5182, 0.6364], ["O", 0.8849, 0.0105, 0.8485], ["Mg", 0.5315, 0.7881, 0.7792], ["O", 0.076, 0.357, 0.4557], ["O", 0.9228, 0.0986, 0.6482], ["O", 0.8698, 0.5665, 0.9544], ["O", 0.4475, 0.3753, 0.5666], ["Al", 0.312, 0.0672, 0.6032], ["O", 0.8915, 0.6306, 0.5469], ["Mg", 0.7155, 0.6745, 0.8433], ["O", 0.6931, 0.5338, 0.5975], ["Mg", 0.1112, 0.1666, 0.677], ["O", 0.7084, 0.8846, 0.7918], ["O", 0.9023, 0.4316, 0.7811], ["O", 0.2619, 0.0293, 0.9578], ["Mg", 0.9919, 0.9496, 0.6015], ["O", 0.8163, 0.3159, 0.9513], ["O", 0.6855, 0.794, 0.5549], ["Al", 0.9716, 0.5037, 0.8314], ["O", 0.8342, 0.5972, 0.7005], ["O", 0.6169, 0.6064, 0.7914], ["O", 0.4595, 0.0127, 0.6352], ["O", 0.6765, 0.83, 0.4769], ["O", 0.6118, 0.3524, 0.7524], ["Mg", 0.5136, 0.4377, 0.8043], ["O", 0.862, 0.303, 0.5604], ["Al", 0.544, 0.7722, 0.5149], ["Mg", 0.8552, 0.8171, 0.5164], ["O", 0.6181, 0.1245, 0.8227], ["O", 0.913, 0.3843, 0.8718], ["O", 0.4224, 0.1691, 0.714], ["Mg", 0.6629, 0.1609, 0.7602], ["O", 0.1491, 0.5083, 0.8252], ["Mg", 0.0227, 0.2981, 0.5218], ["O", 0.1525, 0.557, 0.9763], ["O", 0.9193, 0.7655, 0.6244], ["O", 0.3523, 0.7537, 0.8072], ["O", 0.1595, 0.402, 0.549], ["O", 0.6091, 0.2313, 0.4928], ["Mg", 0.7403, 0.5084, 0.7508], ["O", 0.3329, 0.0419, 0.7963], ["O", 0.363, 0.1126, 0.5489], ["O", 0.2285, 0.6603, 0.5546], ["O", 0.1803, 0.0108, 0.7107], ["O", 0.8654, 0.2489, 0.4764], ["O", 0.4134, 0.1438, 0.4554], ["Al", 0.5402, 0.1355, 0.6714], ["Mg", 0.9625, 0.195, 0.8571], ["Al", 0.2373, 0.3578, 0.8103], ["O", 0.6441, 0.1199, 0.5708], ["Al", 0.2475, 0.8914, 0.8194], ["O", 0.0513, 0.3219, 0.7108], ["Mg", 0.5985, 0.9334, 0.5917], ["Al", 0.3216, 0.9447, 0.9125], ["Mg", 0.5875, 0.7131, 0.9219], ["Mg", 0.7674, 0.469, 0.5417], ["Al", 0.509, 0.2168, 0.5446]]}, "definitions": "The barrier for holes is the channel's valence edge less the insulator's, and that for electrons is the insulator's conduction edge less the channel's. By our own rule, the glass's valence edge passes over one filled level for every 20 anions, which in oxides usually puts it 0.2 to 0.7 eV under the highest, and with nitrogen can put it further. Its conduction edge passes over up to as many empty levels that are spread over fewer than ten atoms.", "run_times": ["r²SCAN and HSE06 on the channel's crystal in our DFT code (8 atoms): 9 s on 16 vCPUs (AMD EPYC).", "melt, quench and vibrations of the glass with PET-MAD, 6 runs (132 atoms): 1,480 to 3,333 s each on 4 vCPUs (AMD EPYC, Intel Xeon).", "r²SCAN relaxation of the glass in our DFT code, 6 runs (132 atoms): 103 to 296 s each on 16 vCPUs (AMD EPYC).", "levels of the glass in our DFT code, once with HSE06 and twice with dielectric-dependent PBE0, 6 runs (132 atoms): 271 to 443 s each on 16 vCPUs (AMD EPYC).", "melt and quench of the insulator on the channel with PET-MAD, 10 runs (249 atoms): 792 to 1,650 s each on 16 vCPUs (AMD EPYC, Intel Xeon).", "r²SCAN relaxation of the stack in our DFT code, 10 runs (249 atoms): 67 to 174 s each on 16 vCPUs (AMD EPYC, Intel Xeon)."]}